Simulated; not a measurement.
{"formula": "KMgCl3", "space_group": "Pm-3m", "property": "spin–orbit splittings at the band edges", "method": {"name": "r²SCAN with spin–orbit coupling", "program": "dft", "known_error": "In our tests on 11 semiconductors with no atom heavier than tellurium, r²SCAN's split-off energies were typically 5% under the measured ones (in Carrier and Wei, arXiv:cond-mat/0403409), while its gaps are usually too narrow, and its spin splittings have had only one test against measurement (Sakano et al., arXiv:1205.3005)."}, "notes": ["The bands, and so the gap, were made self-consistent with spin–orbit coupling, with no atom moved.", "The crystal has an inversion, which with time reversal keeps every level twofold, so no band's spins are split.", "The remaining notes are on the crystal's structure and ground state.", "The gap of a halide in r²SCAN is typically 25 to 35% too narrow, by our tests."], "caution": "The crystal's structure or ground state is in some doubt; see the notes after the results.", "structure": {"cell": {"a": 4.967}, "sites": [["K", "1a", 0, 0, 0], ["Mg", "1b", 0.5, 0.5, 0.5], ["Cl", "3c", 0, 0.5, 0.5]], "relaxed_in": "r²SCAN", "starting_structure": "a calculated one from the Materials Cloud three-dimensional crystals database, as copied in the data set Massive Atomic Diversity"}, "values": {"r²SCAN_gap_without_the_coupling_eV": 5.28, "r²SCAN_gap_with_the_coupling_eV": 5.26, "valence_top_at": "R", "conduction_bottom_at": "Γ", "valence_split_off_energy_eV": 0.067, "valence_spin_splitting_meV": 0, "valence_spin_splitting_coefficient_α_eV_Å": 0, "conduction_spin_splitting_meV": 0, "conduction_spin_splitting_coefficient_α_eV_Å": 0}, "ground_state": {"method": "r²SCAN", "program": "dft", "energy_above_hull_meV_per_atom": 21, "magnetic_order": "none"}, "notes_on_the_results": {"notes": ["Without the coupling, the valence edge at R is a threefold level. With it, the edge there is fourfold, counting spins, and a twofold level lies 67 meV lower, which is the split-off energy.", "Without the coupling, the conduction edge isn't a threefold level that lies clear of the other bands, so it gets no split-off energy.", "The remaining notes are on the crystal's structure and ground state.", "The crystal lies 21 meV per atom above another structure of this formula, one from Alexandria in space group Pnma."]}, "run_times": {"this_property": ["r²SCAN+SOC single point with band energies (5 atoms, 5×5×5 k-mesh, with a search for the band edges over many further k-points): 5 s on 16 vCPUs (AMD EPYC)."]}}